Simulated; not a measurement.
{"formula": "Li2SrTa2O7", "space_group": "Cmcm", "property": "electric field gradients and quadrupole couplings", "method": {"name": "r²SCAN", "program": "dft", "known_error": "In our tests on 74 crystals, 83 quadrupole couplings of various elements lay typically 10% from the measured ones, and within 25% four times in five, though small ones can be far off."}, "notes": ["The gradients are for atoms at rest. Vzz is the tensor's principal value of largest size. A coupling is the size of eQVzz/h, for the isotope's tabulated quadrupole moment Q (Stone, IAEA, INDC(NDS)-0833, 2021). A site's number counts its element's sites in the structure's order.", "Spin–orbit coupling is left out, which can move the gradients at and beside Ta. In our tests it moved some heavy elements' by next to nothing, and Bi's in Bi₂Se₃ by over half.", "The remaining notes are on the crystal's structure and ground state.", "The gap in r²SCAN is typically 20 to 30% too narrow, by our tests."], "values": {"sites": {"Li": {"Vzz_1e21_V_per_m2": 0.16, "asymmetry": 0.6, "Vzz_axis": "along a", "isotope": "7Li", "quadrupole_coupling_size_MHz": 0.154, "highest_NQR_line_MHz": 0.082}, "Sr": {"Vzz_1e21_V_per_m2": -2.5, "asymmetry": 0.59, "isotope": "87Sr", "quadrupole_coupling_size_MHz": 18.4, "highest_NQR_line_MHz": 2.98}, "Ta": {"Vzz_1e21_V_per_m2": -12.7, "asymmetry": 0.13, "isotope": "181Ta", "quadrupole_coupling_size_MHz": 976, "highest_NQR_line_MHz": 209}, "O1": {"Vzz_1e21_V_per_m2": 2.05, "asymmetry": 0.48, "isotope": "17O", "quadrupole_coupling_size_MHz": 1.27, "highest_NQR_line_MHz": 0.365}, "O2": {"Vzz_1e21_V_per_m2": 2.29, "asymmetry": 0.26, "isotope": "17O", "quadrupole_coupling_size_MHz": 1.42, "highest_NQR_line_MHz": 0.421}, "O3": {"Vzz_1e21_V_per_m2": 2.44, "asymmetry": 0.61, "isotope": "17O", "quadrupole_coupling_size_MHz": 1.51, "highest_NQR_line_MHz": 0.426}, "O4": {"Vzz_1e21_V_per_m2": -2.28, "asymmetry": 0.02, "isotope": "17O", "quadrupole_coupling_size_MHz": 1.41, "highest_NQR_line_MHz": 0.424}}}, "structure": {"cell": {"a": 18.1, "b": 5.586, "c": 5.576}, "sites": [["Li", "8e", 0.24, 0, 0], ["Sr", "4c", 0, 0.2449, 0.25], ["Ta", "8g", 0.1155, 0.7463, 0.25], ["O", "4c", 0, 0.7911, 0.25], ["O", "8e", 0.115, 0, 0], ["O", "8e", 0.4044, 0, 0], ["O", "8g", 0.2182, 0.7202, 0.25]], "relaxed_in": "r²SCAN", "starting_structure": "a calculated one from the Materials Project"}, "ground_state": {"method": "r²SCAN", "program": "dft", "energy_above_hull_meV_per_atom": 0, "magnetic_order": "none"}, "run_times": {"this_property": ["r²SCAN single point with electric field gradients (24 atoms, 128 k-points): 22 s on 4 vCPUs (AMD EPYC)."]}}